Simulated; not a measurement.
{"formula": "Pt(SO4)2", "space_group": "P2_1/c", "property": "relaxed structure and formation energy", "method": {"name": "r²SCAN+rVV10", "program": "dft", "known_error": "On layered crystals in our tests, it missed measured formation enthalpies by 0.08 eV per atom and volumes by 1.9% on average. Its competing phases and elements may have used any of our builds. Put on one zero, their energies agreed within 0.13 meV per atom in nine of ten, but about one magnetic run in fifty ended in another state."}, "notes": ["A learned potential took the relaxation's first steps, and DFT finished it. No distortion of lower symmetry was looked for, except any that an order of spins or orbitals brings, so the crystal may be unstable against one.", "The values with spin–orbit coupling rest on a further run, with no atom moved and the spins started along c. All the others leave it out.", "The hull is built from a list of measured and predicted phases of these elements, in the same method. Most of those were relaxed by a learned potential and then loosely by DFT, which in a few left the potential's cell as it was.", "In our tests the cohesive energies of 22 transition metals missed by 0.4 eV per atom on average, and a compound carries its elements' errors in proportion.", "A label such as S1 counts that element's sites, in the structure's order.", "The formation energy is relative to fcc Pt, orthorhombic S₈ and O₂ molecules.", "A real form can lie above another if it is made at high pressure or temperature. DFT can also misrank two forms, as r²SCAN puts rutile above anatase, and hcp Co above bcc.", "r²SCAN+rVV10 can choose the wrong magnetic order, or give one to a crystal that really has none."], "caution": "Some of these results are doubtful; see the notes after them.", "structure": {"cell": {"a": 8.933, "b": 7.949, "c": 9.212, "beta": 119.02}, "sites": [["Pt", "4e", 0.0398, 0.0533, 0.141], ["S", "4e", 0.2215, 0.2326, 0.9719], ["S", "4e", 0.2738, 0.7302, 0.6349], ["O", "4e", 0.0912, 0.1329, 0.3861], ["O", "4e", 0.1156, 0.744, 0.4578], ["O", "4e", 0.1493, 0.0759, 0.8592], ["O", "4e", 0.2087, 0.6284, 0.7399], ["O", "4e", 0.2222, 0.1957, 0.1347], ["O", "4e", 0.3144, 0.604, 0.1995], ["O", "4e", 0.3881, 0.2312, 0.4998], ["O", "4e", 0.4016, 0.6264, 0.6279]], "relaxed_in": "r²SCAN+rVV10", "before_relaxation": {"source": "a calculated one from the Materials Project", "space_group": "P2_1/c", "cell": {"a": 9.022, "b": 8.389, "c": 9.548, "beta": 117.24}, "sites": [["Pt", "4e", 0.038, 0.0568, 0.1341], ["S", "4e", 0.212, 0.2255, 0.9529], ["S", "4e", 0.2778, 0.7125, 0.6313], ["O", "4e", 0.0857, 0.1462, 0.3701], ["O", "4e", 0.1257, 0.7324, 0.4614], ["O", "4e", 0.1417, 0.0728, 0.8503], ["O", "4e", 0.206, 0.6172, 0.7308], ["O", "4e", 0.2108, 0.1966, 0.1125], ["O", "4e", 0.3221, 0.6311, 0.1959], ["O", "4e", 0.3767, 0.243, 0.4771], ["O", "4e", 0.3983, 0.6083, 0.6182]]}}, "values": {"formation_energy_eV_per_atom": -1.014, "energy_above_hull_meV_per_atom": 55, "cohesive_energy_eV_per_atom": 4.2, "band_gap_eV": 0.32, "gap_is_direct": false, "least_direct_gap_eV": 0.39, "density_g_per_cm3": 4.5, "volume_Å3_per_atom": 13.0, "magnetic_order": "ferromagnetic", "kind_of_order_is_decided_in_this_method": false, "net_moment_μB_per_formula_unit": 1.0, "formation_energy_with_spin_orbit_eV_per_atom": -1.019, "band_gap_with_spin_orbit_eV": 0.28, "dimensions_of_bonding": 2, "is_polar": false, "nearest_neighbours_Å": {"S–O": 1.41, "Pt–O": 1.96}, "neighbours": {"Pt": "5 O at 1.96 to 2.17 Å and 1 Pt at 2.49 Å", "S1 and S2": "4 O at 1.41 to 1.57 Å", "O1, O2, O3, O4 and O5": "1 S at 1.49 to 1.57 Å and 1 Pt at 1.96 to 2.17 Å (S–O–Pt 119 to 122°)", "O6, O7 and O8": "1 S at 1.41 to 1.43 Å"}, "lowest_mixture_of_other_formulas": [{"formula": "SO3", "space_group": "P2_1/c", "share_of_atoms": 0.727, "formation_energy_eV_per_atom": -1.164, "structure_is_from": "the Materials Project"}, {"formula": "PtO2", "space_group": "Pnnm", "share_of_atoms": 0.273, "formation_energy_eV_per_atom": -0.671, "structure_is_from": "the Materials Project"}], "energy_above_that_mixture_meV_per_atom": 16}, "notes_on_the_results": {"notes": ["Through its 5 O, Pt shares corners with 5 S. Through its 4 O, S1 shares corners with 3 Pt. Through its 4 O, S2 shares corners with 2 Pt.", "The strongest bonds, judged by their lengths, form layers, and the shortest contact between those is O–O at 2.89 Å.", "The crystal lies 55 meV per atom above another structure of this formula, one from OQMD in space group C2/m. That structure has a formation energy of −1.068 eV per atom and 12.8 Å³ per atom, and is listed with 11 atoms in its primitive cell. On its own mesh of k-points, that structure's gap is 2.2 eV in r²SCAN+rVV10.", "The relaxed crystal is itself among the listed phases, one from the Materials Project, and the Materials Project or the COD lists a sample in its space group.", "The magnetic order is undecided, since the lowest states are too close to rank with confidence.", "The band gap runs from the top of the valence bands at a point near k = (0, 0.17, 0.33) in the majority spin to the bottom of the conduction bands at a point near k = (0.56, 0, −0.36) in the other. The least direct gap within one spin lies at a point near k = (0.61, 0.19, −0.31). Here k is in the reciprocal axes of the conventional cell.", "Spin–orbit coupling changes the gap by at most a third, and on average narrows the direct gaps by under a third of the least one, so the bands are taken not to be inverted by it. Its band edges weren't searched for again with spin–orbit coupling, so its gap with that may be too wide.", "In r²SCAN+rVV10, a gap as narrow as this crystal's is often half the real one, or less."]}, "run_times": {"relaxation_and_ground_state": ["The learned potential PET-MAD, first guess at the structure, which DFT may not use (44 atoms): 22 s on 4 vCPUs (AMD EPYC).", "r²SCAN+rVV10 single point, 19 runs: from 9 s (44 atoms, 24 k-points, light settings) to 98 s (44 atoms, 96 k-points, spin-polarised) on 16 vCPUs, summing to 7.0 min.", "r²SCAN+rVV10 relaxation, 11 runs (spin-polarised): from 33 s (44 atoms, 72 k-points, 2 steps) to 3.2 min (88 atoms, 36 k-points, 2 steps) on 16 vCPUs, summing to 13 min.", "r²SCAN+rVV10 single point with band energies, 4 runs (44 atoms, spin-polarised): from 39 s (24 k-points, bands at 22 k-points) to 2.0 min (72 k-points, bands at 90 k-points) on 16 vCPUs (Intel Xeon), summing to 5.1 min.", "r²SCAN+rVV10+SOC single point with band energies (44 atoms, 24 k-points, bands at 22 k-points): 2.5 min on 16 vCPUs (Intel Xeon).", "Together these used 7.5 vCPU-hours."]}}